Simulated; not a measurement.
{"formula": "InSbTe2", "space_group": "R3m", "property": "optical response and colour of a metal", "method": {"name": "r²SCAN+rVV10", "program": "dft", "known_error": "In our tests on 21 metals, its reflectance near 633 nm missed the measured one by 4 percentage points in the median, but by 19 to 28 in copper, TiN and AuAl₂, and in an earlier test by 38 in VN."}, "notes": ["The spectrum is that of independent particles, without local fields or spin–orbit coupling. The free electrons' damping isn't calculated, but taken as 0.1 eV. The transitions between bands are smeared by 0.1 eV, and their lifetimes, which would smooth peaks and dips, are left out.", "A reflectance is a flat surface's at normal incidence, and the colour is that of its mirror reflection in daylight. They and ε are means over polarisations. The film is free-standing and has that mean ε, and the sunlight is AM1.5G. The sphere is far smaller than the wavelength, and a value for a range is a mean over photon energy. The dip is the lowest clear local minimum from 390 to 750 nm, and its place is only rough."], "caution": "Some of these results are doubtful; see the notes after them.", "structure": {"cell": {"a": 4.329, "c": 24.197}, "sites": [["In", "3a", 0, 0, 0], ["Sb", "3a", 0, 0, 0.1735], ["Te", "3a", 0, 0, 0.5848], ["Te", "3a", 0, 0, 0.7681]], "relaxed_in": "r²SCAN+rVV10", "starting_structure": "a calculated one from the Alexandria database"}, "values": {"unscreened_plasma_energy_of_free_electrons_eV": null, "polarisation_of_plasmon_and_onset": "none, as they are those of the mean ε", "lowest_plasmon_eV": null, "interband_onset_eV": 0.42, "reflectance_percent": {"450 nm": 68, "550 nm": 67, "633 nm": 68, "650 nm": 67}, "permittivity_at_633_nm": {"ε1": -1.9, "ε2": 47}, "dip_in_reflectance": {"wavelength_nm": 520, "reflectance_percent": 64}, "interband_ε2": {"0.5 eV": 3.6, "0.75 eV": 9.3, "1 eV": 21, "1.25 eV": 45, "1.5 eV": 57, "2 eV": 44, "3 eV": 19, "5 eV": 3.1}, "plasmonic_quality_−ε1/ε2_at_633_nm": 0.04, "colour_CIELAB": {"L*": 85, "a*": 2, "b*": -1, "C*": 2}, "sunlight_absorbed_by_an_opaque_piece_percent": 36, "daylight_through_a_10_nm_film_percent": 11, "width_of_hyperbolic_range_eV": 0.0, "absorption_of_a_small_sphere_in_water_um2_per_um3": {"400 to 700 nm": 8.4, "700 to 1350 nm": 1.7}, "mean_interband_ε2_from_800_to_2500_nm": 28}, "ground_state": {"method": "r²SCAN+rVV10", "program": "dft", "energy_above_hull_meV_per_atom": 135, "magnetic_order": "none"}, "notes_on_the_results": {"notes": ["In this method it is a semimetal, whose few free carriers depend on how the Fermi level is smeared. Their plasma energy comes out about 0.8 eV, which is too rough to count as a value, and the plasmon gets none either.", "Up to 8 eV, the mean ε₂ of the transitions between bands has a local peak of 57 at 1.5 eV. It first reaches 1 at 0.42 eV.", "At 633 nm, by axis, ε is 4.6 + 49i across c and −15 + 42i along c. Depending on the polarisation, it reflects 66% across c and 71% along c, a contrast of 5 points.", "The absorption of a small sphere of it in water has no strong, clear peak between 0.5 and 5 eV, but rises to 166 μm² per μm³ by 5 eV. The sphere's plasmon needs ε₁ near −3.5 and a small ε₂.", "From 1.58 eV to 2.04 eV, ε₁ is negative for one polarisation and positive for another. But to count as hyperbolic it has to be larger in size than ε₂ in both, and no such range is 0.05 eV wide. Within that stretch it comes nearest at 1.87 eV, where ε is 14 + 51i across c and −14 + 49i along c.", "The remaining notes are on the crystal's structure and ground state.", "Another structure of this formula, one built by analogy with a form of TlSbTe₂, in space group R-3m, lies 47 meV per atom below the crystal."]}, "run_times": {"this_property": ["r²SCAN+rVV10 single point with independent-particle optics (4 atoms, 500 k-points, 36 empty bands): 41 min on 4 vCPUs (AMD EPYC)."]}}